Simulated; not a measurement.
{"formula": "ScIn2Se4", "space_group": "R-3m", "property": "orbital make-up of the electronic states", "method": {"name": "r²SCAN+rVV10, with Löwdin's projections of the states", "program": "our DFT code", "known_error": "In our tests on 61 crystals, our DFT code and VASP agreed within 0.05 eV on a centre and 1 point on a share nine times in ten, but another choice of orbitals often changes a share by 10 to 60% of itself, and typically moves a centre by 0.1 eV, or by 0.3 for an early metal's d and 0.7 for a metal's p."}, "notes": ["Our DFT code projects the states on free atoms' orbitals, made orthogonal by Löwdin's method, and our own script averages over energy, so counts and shares are approximate.", "A shell's centre is the mean energy of the middle 80% of its filled states, over all its element's atoms, and its marks are the means around their 10% and 90% points. Its count includes its share of the bonds, so a formally empty shell has one too.", "Energies are from the Fermi level, and states are counted down to −17 eV. A shell may have gaps between its marks, so its centre is a mean and needn't be a level. Weight in a distant band can pull a mark far out, and the centre too.", "Densities of states are of both spins, and are converged to about 5%, except beside narrow peaks and in dips. Those at the Fermi level are averaged over about 0.1 eV, so beside a steep edge they take in its tail.", "The rest of the states lies in shells that aren't named, such as most elements' outer s, or in no orbital, as between the atoms. Most metals' empty p shells aren't projected on, so their neighbours' counts and shares take in part of that weight.", "The d shell of Sc is wide enough to take in part of the neighbours' states, so its weight in the filled states and at the Fermi level can be too high.", "These states are calculated without spin–orbit coupling, which would split In 5p and Se 4p."], "values": {"filled_shells": {"Sc 3d": {"electrons_per_atom": 1.7, "centre_eV": -3.48, "lower_mark_eV": null, "upper_mark_eV": -0.1}, "In 5s": {"electrons_per_atom": 1.1, "centre_eV": -7.18, "lower_mark_eV": -12.7, "upper_mark_eV": -2.0}, "In 5p": {"electrons_per_atom": 1.5, "centre_eV": null, "lower_mark_eV": null, "upper_mark_eV": -3.5}, "Se 4p": {"electrons_per_atom": 4.6, "centre_eV": -4.29, "lower_mark_eV": -6.6, "upper_mark_eV": -3.1}}, "states_at_the_fermi_level_per_eV_per_atom": 0.53, "mean_states_per_eV_per_atom_in_ranges_from_the_fermi_level": {"−1.5 to 0 eV": 0.096, "−0.3 to 0 eV": 0.35, "0 to 0.3 eV": 0.58, "0 to 1.5 eV": 0.72}, "shares_at_the_fermi_level_percent": {"Sc 3d": 39, "In 5s": 25, "Se 4p": 23, "In 5p": 6, "the rest": 7}, "states_at_the_fermi_level_per_eV_per_atom_of_its_element": {"Sc 3d": 1.46, "In 5s": 0.46, "In 5p": 0.1, "Se 4p": 0.21}}, "structure": {"cell": {"a": 4.036, "c": 40.732}, "sites": [["Sc", "3a", 0, 0, 0], ["In", "6c", 0, 0, 0.2337], ["Se", "6c", 0, 0, 0.1299], ["Se", "6c", 0, 0, 0.2981]], "relaxed_in": "r²SCAN+rVV10", "starting_structure": "a calculated one from the Alexandria database"}, "ground_state": {"method": "r²SCAN+rVV10", "program": "our DFT code", "energy_above_hull_meV_per_atom": 107, "magnetic_order": "none"}, "notes_on_the_results": {"notes": ["Part of In 5p lies far down, among the s bands, which pull its lower mark down to −14.6 eV, and can pull its centre too, which comes out at −6.93 eV, so neither is given as a value.", "Part of Sc 3d lies far down, among the s bands, which pull its lower mark down to −9.2 eV, so that isn't given as a value.", "Within 1.5 eV of the Fermi level the density of states, per eV and atom and averaged over about 0.1 eV, is highest (1.43) at the upper end of that range. Unaveraged, it is under 0.002, as in a gap or a very light band, from about −2.18 to −0.98 eV."]}, "run_times": {"this_property": ["Our DFT code, r²SCAN+rVV10 single point with density of states (7 atoms, 10×10×10 k-mesh, 19×19×19 k-mesh for the density of states): 57 s on 16 vCPUs (AMD EPYC)."]}}